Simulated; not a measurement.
{"material": "amorphous Y₀.₇B₀.₃O₁.₀₉N₀.₂₇ on 4H-SiC", "family": "amorphous insulators on GaN and silicon carbide", "design": {"channel": "4H-SiC", "host": "Y", "guest": "B", "share": 0.3, "nitrogen": 0.2}, "what": "one periodic stack of amorphous Y₀.₇B₀.₃O₁.₀₉N₀.₂₇ and 4H-SiC(0001), with two interfaces", "formula": "Y31B13C120H24N14O57Si120", "method": "Quenched from the melt with the learned potential PET-MAD, and partly relaxed in r²SCAN with the channel's inner planes held. The barriers use this stack's line-up, HSE06 edges for the channel, and dielectric-dependent PBE0 edges for the vibrating glass. The channel is two mirrored halves, whose backs are capped with hydrogen and face each other across a gap.", "check_against_measurements": {"summary": "Barriers for holes were compared with 18 photoemission values from three groups, mostly of simple oxides on GaN. A change of insulator within one group's values was 0.63 eV off, against 1.03 eV for predicting no change, but among the metal oxides alone it was hardly better than predicting no change. Barriers for electrons failed the same check (1.6 eV off, no better than no change), and oxynitrides, the interface's own dipole and the other properties are unchecked.", "properties": {"barrier for holes": {"bar": "missed, with an error in a change of 0.63 eV, where 0.5 was allowed and predicting no change gives 1.03", "least_change_taken_as_resolved": "0.65 eV"}}, "failed": {"barrier for electrons": "an error in a change of 1.63 eV, against a bar of 0.50 and 1.60 for predicting no change"}}, "known_limit": "Against 12 measured cases on GaN and SiC, ten of this method's conduction edges were within about 0.8 eV, as often high as low. MgO's was about 3 eV too low, and that of an oxide of Al and Ti 1.5 eV too high. So a change in the barrier for electrons between insulators was no better than predicting none.", "caveats": ["By our own rule, a cell is partly crystallised if its cations' strongest Bragg peak is over half a perfect crystal's. Glassy ones have 0.15 to 0.4 of it, and some lie between.", "The hybrid's gaps of these glasses can miss those of real films by about 2 eV either way. Silica's is 9.9 eV against a measured 8.9 (Afanas'ev and Stesmans, 2000), and MgO's barriers on GaN are 2.3 eV for holes and 0.1 for electrons, against a measured 1.2 and 2.8 (Supardan and colleagues, 2019)."], "quench_ps": 13.8, "partly_crystallised": false, "strongest_bragg_peak_of_the_cations": 0.201, "barriers_ev": {"electrons": 0.005, "holes": 1.979}, "r2scan_gap_at_one_k_point_ev": 1.37, "largest_force_left_ev_angstrom": 0.101, "structure_from_learned_potential": {"lattice_angstrom": [[9.228, 5.328, 0.0], [-9.228, 5.328, 0.0], [0.0, 0.0, 46.196]], "sites_fractional": [["Si", 0.9986, 0.5009, 0.5922], ["Si", 0.1612, 0.831, 0.5946], ["Si", 0.0006, 0.9989, 0.5904], ["Si", 0.1714, 0.339, 0.5943], ["Si", 0.3312, 0.6722, 0.5974], ["Si", 0.3318, 0.163, 0.5968], ["Si", 0.4991, 0.508, 0.5945], ["Si", 0.669, 0.8388, 0.5936], ["Si", 0.505, 0.0041, 0.5931], ["Si", 0.6745, 0.3354, 0.5956], ["Si", 0.8282, 0.6663, 0.5924], ["Si", 0.8426, 0.1687, 0.5924], ["C", 0.1656, 0.6669, 0.5802], ["C", 0.3335, 0.9996, 0.5805], ["C", 0.1697, 0.1692, 0.5804], ["C", 0.3336, 0.5057, 0.5805], ["C", 0.4997, 0.8348, 0.5803], ["C", 0.5021, 0.3351, 0.5829], ["C", 0.665, 0.67, 0.5791], ["C", 0.8353, 0.0012, 0.5784], ["C", 0.6732, 0.1701, 0.5799], ["C", 0.8329, 0.501, 0.5791], ["C", 0.9972, 0.8317, 0.5788], ["C", 0.0041, 0.3369, 0.5793], ["Si", 0.1672, 0.6668, 0.5394], ["Si", 0.3333, 0.9999, 0.5396], ["Si", 0.1676, 0.167, 0.5392], ["Si", 0.3334, 0.5016, 0.5396], ["Si", 0.4991, 0.8328, 0.5395], ["Si", 0.5002, 0.3333, 0.5404], ["Si", 0.6658, 0.6671, 0.5388], ["Si", 0.8334, 0.9998, 0.5381], ["Si", 0.6677, 0.1676, 0.5391], ["Si", 0.8328, 0.4999, 0.5387], ["Si", 0.9996, 0.833, 0.5384], ["Si", 0.001, 0.3342, 0.5387], ["C", 0.1667, 0.5, 0.5252], ["C", 0.3333, 0.8333, 0.5252], ["C", 0.1667, 1.0, 0.5252], ["C", 0.3333, 0.3333, 0.5252], ["C", 0.5, 0.6667, 0.5252], ["C", 0.5, 0.1667, 0.5252], ["C", 0.6667, 0.5, 0.5252], ["C", 0.8333, 0.8333, 0.5252], ["C", 0.6667, 1.0, 0.5252], ["C", 0.8333, 0.3333, 0.5252], ["C", 0.0, 0.6667, 0.5252], ["C", 0.0, 0.1667, 0.5252], ["Si", 0.1667, 0.5, 0.4842], ["Si", 0.3333, 0.8333, 0.4842], ["Si", 0.1667, 1.0, 0.4842], ["Si", 0.3333, 0.3333, 0.4842], ["Si", 0.5, 0.6667, 0.4842], ["Si", 0.5, 0.1667, 0.4842], ["Si", 0.6667, 0.5, 0.4842], ["Si", 0.8333, 0.8333, 0.4842], ["Si", 0.6667, 1.0, 0.4842], ["Si", 0.8333, 0.3333, 0.4842], ["Si", 0.0, 0.6667, 0.4842], ["Si", 0.0, 0.1667, 0.4842], ["C", 0.1667, 0.6667, 0.4706], ["C", 0.3333, 0.0, 0.4706], ["C", 0.1667, 0.1667, 0.4706], ["C", 0.3333, 0.5, 0.4706], ["C", 0.5, 0.8333, 0.4706], ["C", 0.5, 0.3333, 0.4706], ["C", 0.6667, 0.6667, 0.4706], ["C", 0.8333, 0.0, 0.4706], ["C", 0.6667, 0.1667, 0.4706], ["C", 0.8333, 0.5, 0.4706], ["C", 0.0, 0.8333, 0.4706], ["C", 0.0, 0.3333, 0.4706], ["Si", 0.1667, 0.6667, 0.4297], ["Si", 0.3333, 0.0, 0.4297], ["Si", 0.1667, 0.1667, 0.4297], ["Si", 0.3333, 0.5, 0.4297], ["Si", 0.5, 0.8333, 0.4297], ["Si", 0.5, 0.3333, 0.4297], ["Si", 0.6667, 0.6667, 0.4297], ["Si", 0.8333, 0.0, 0.4297], ["Si", 0.6667, 0.1667, 0.4297], ["Si", 0.8333, 0.5, 0.4297], ["Si", 0.0, 0.8333, 0.4297], ["Si", 0.0, 0.3333, 0.4297], ["C", 1.0, 0.5, 0.4162], ["C", 0.1667, 0.8333, 0.4162], ["C", 0.0, 0.0, 0.4162], ["C", 0.1667, 0.3333, 0.4162], ["C", 0.3333, 0.6667, 0.4162], ["C", 0.3333, 0.1667, 0.4162], ["C", 0.5, 0.5, 0.4162], ["C", 0.6667, 0.8333, 0.4162], ["C", 0.5, 1.0, 0.4162], ["C", 0.6667, 0.3333, 0.4162], ["C", 0.8333, 0.6667, 0.4162], ["C", 0.8333, 0.1667, 0.4162], ["Si", 1.0, 0.5, 0.3752], ["Si", 0.1667, 0.8333, 0.3752], ["Si", 0.0, 0.0, 0.3752], ["Si", 0.1667, 0.3333, 0.3752], ["Si", 0.3333, 0.6667, 0.3752], ["Si", 0.3333, 0.1667, 0.3752], ["Si", 0.5, 0.5, 0.3752], ["Si", 0.6667, 0.8333, 0.3752], ["Si", 0.5, 1.0, 0.3752], ["Si", 0.6667, 0.3333, 0.3752], ["Si", 0.8333, 0.6667, 0.3752], ["Si", 0.8333, 0.1667, 0.3752], ["C", 0.1667, 0.6667, 0.3615], ["C", 0.3333, 0.0, 0.3615], ["C", 0.1667, 0.1667, 0.3615], ["C", 0.3333, 0.5, 0.3615], ["C", 0.5, 0.8333, 0.3615], ["C", 0.5, 0.3333, 0.3615], ["C", 0.6667, 0.6667, 0.3615], ["C", 0.8333, 0.0, 0.3615], ["C", 0.6667, 0.1667, 0.3615], ["C", 0.8333, 0.5, 0.3615], ["C", 0.0, 0.8333, 0.3615], ["C", 0.0, 0.3333, 0.3615], ["H", 0.1667, 0.6667, 0.3384], ["H", 0.3333, 0.0, 0.3384], ["H", 0.1667, 0.1667, 0.3384], ["H", 0.3333, 0.5, 0.3384], ["H", 0.5, 0.8333, 0.3384], ["H", 0.5, 0.3333, 0.3384], ["H", 0.6667, 0.6667, 0.3384], ["H", 0.8333, 0.0, 0.3384], ["H", 0.6667, 0.1667, 0.3384], ["H", 0.8333, 0.5, 0.3384], ["H", 0.0, 0.8333, 0.3384], ["H", 0.0, 0.3333, 0.3384], ["Si", 0.007, 0.5006, 0.0022], ["Si", 0.1606, 0.8341, 0.001], ["Si", 0.0048, 0.0075, 0.9995], ["Si", 0.1709, 0.3401, 0.9985], ["Si", 0.3344, 0.6734, 0.0023], ["Si", 0.3421, 0.1697, 0.998], ["Si", 0.5051, 0.5016, 0.0005], ["Si", 0.6675, 0.8302, 0.9965], ["Si", 0.494, 0.9997, 0.9985], ["Si", 0.6752, 0.3356, 0.9996], ["Si", 0.8329, 0.6656, 0.9989], ["Si", 0.8322, 0.1668, 0.9985], ["C", 0.1669, 0.6698, 0.0152], ["C", 0.3312, 0.001, 0.0135], ["C", 0.1746, 0.1736, 0.0118], ["C", 0.3369, 0.5041, 0.0134], ["C", 0.5043, 0.8382, 0.0128], ["C", 0.5059, 0.3347, 0.013], ["C", 0.6686, 0.6678, 0.0135], ["C", 0.8336, 0.0006, 0.012], ["C", 0.6654, 0.1653, 0.0128], ["C", 0.839, 0.5021, 0.0133], ["C", 0.996, 0.8361, 0.0137], ["C", 0.0011, 0.331, 0.0137], ["Si", 0.1666, 0.6674, 0.0553], ["Si", 0.3332, 0.0006, 0.0543], ["Si", 0.1684, 0.168, 0.0537], ["Si", 0.3339, 0.5004, 0.0544], ["Si", 0.5017, 0.8349, 0.054], ["Si", 0.501, 0.3331, 0.0542], ["Si", 0.6672, 0.6675, 0.0541], ["Si", 0.8329, 0.9997, 0.0535], ["Si", 0.6662, 0.1661, 0.0539], ["Si", 0.834, 0.5004, 0.0544], ["Si", 0.9987, 0.8339, 0.0544], ["Si", 0.9999, 0.3321, 0.0545], ["C", 0.1667, 0.5, 0.068], ["C", 0.3333, 0.8333, 0.068], ["C", 0.1667, 1.0, 0.068], ["C", 0.3333, 0.3333, 0.068], ["C", 0.5, 0.6667, 0.068], ["C", 0.5, 0.1667, 0.068], ["C", 0.6667, 0.5, 0.068], ["C", 0.8333, 0.8333, 0.068], ["C", 0.6667, 1.0, 0.068], ["C", 0.8333, 0.3333, 0.068], ["C", 0.0, 0.6667, 0.068], ["C", 0.0, 0.1667, 0.068], ["Si", 0.1667, 0.5, 0.109], ["Si", 0.3333, 0.8333, 0.109], ["Si", 0.1667, 1.0, 0.109], ["Si", 0.3333, 0.3333, 0.109], ["Si", 0.5, 0.6667, 0.109], ["Si", 0.5, 0.1667, 0.109], ["Si", 0.6667, 0.5, 0.109], ["Si", 0.8333, 0.8333, 0.109], ["Si", 0.6667, 1.0, 0.109], ["Si", 0.8333, 0.3333, 0.109], ["Si", 0.0, 0.6667, 0.109], ["Si", 0.0, 0.1667, 0.109], ["C", 0.1667, 0.6667, 0.1227], ["C", 0.3333, 0.0, 0.1227], ["C", 0.1667, 0.1667, 0.1227], ["C", 0.3333, 0.5, 0.1227], ["C", 0.5, 0.8333, 0.1227], ["C", 0.5, 0.3333, 0.1227], ["C", 0.6667, 0.6667, 0.1227], ["C", 0.8333, 0.0, 0.1227], ["C", 0.6667, 0.1667, 0.1227], ["C", 0.8333, 0.5, 0.1227], ["C", 0.0, 0.8333, 0.1227], ["C", 0.0, 0.3333, 0.1227], ["Si", 0.1667, 0.6667, 0.1635], ["Si", 0.3333, 0.0, 0.1635], ["Si", 0.1667, 0.1667, 0.1635], ["Si", 0.3333, 0.5, 0.1635], ["Si", 0.5, 0.8333, 0.1635], ["Si", 0.5, 0.3333, 0.1635], ["Si", 0.6667, 0.6667, 0.1635], ["Si", 0.8333, 0.0, 0.1635], ["Si", 0.6667, 0.1667, 0.1635], ["Si", 0.8333, 0.5, 0.1635], ["Si", 0.0, 0.8333, 0.1635], ["Si", 0.0, 0.3333, 0.1635], ["C", 1.0, 0.5, 0.177], ["C", 0.1667, 0.8333, 0.177], ["C", 0.0, 0.0, 0.177], ["C", 0.1667, 0.3333, 0.177], ["C", 0.3333, 0.6667, 0.177], ["C", 0.3333, 0.1667, 0.177], ["C", 0.5, 0.5, 0.177], ["C", 0.6667, 0.8333, 0.177], ["C", 0.5, 1.0, 0.177], ["C", 0.6667, 0.3333, 0.177], ["C", 0.8333, 0.6667, 0.177], ["C", 0.8333, 0.1667, 0.177], ["Si", 1.0, 0.5, 0.218], ["Si", 0.1667, 0.8333, 0.218], ["Si", 0.0, 0.0, 0.218], ["Si", 0.1667, 0.3333, 0.218], ["Si", 0.3333, 0.6667, 0.218], ["Si", 0.3333, 0.1667, 0.218], ["Si", 0.5, 0.5, 0.218], ["Si", 0.6667, 0.8333, 0.218], ["Si", 0.5, 1.0, 0.218], ["Si", 0.6667, 0.3333, 0.218], ["Si", 0.8333, 0.6667, 0.218], ["Si", 0.8333, 0.1667, 0.218], ["C", 0.1667, 0.6667, 0.2317], ["C", 0.3333, 0.0, 0.2317], ["C", 0.1667, 0.1667, 0.2317], ["C", 0.3333, 0.5, 0.2317], ["C", 0.5, 0.8333, 0.2317], ["C", 0.5, 0.3333, 0.2317], ["C", 0.6667, 0.6667, 0.2317], ["C", 0.8333, 0.0, 0.2317], ["C", 0.6667, 0.1667, 0.2317], ["C", 0.8333, 0.5, 0.2317], ["C", 0.0, 0.8333, 0.2317], ["C", 0.0, 0.3333, 0.2317], ["H", 0.1667, 0.6667, 0.2548], ["H", 0.3333, 0.0, 0.2548], ["H", 0.1667, 0.1667, 0.2548], ["H", 0.3333, 0.5, 0.2548], ["H", 0.5, 0.8333, 0.2548], ["H", 0.5, 0.3333, 0.2548], ["H", 0.6667, 0.6667, 0.2548], ["H", 0.8333, 0.0, 0.2548], ["H", 0.6667, 0.1667, 0.2548], ["H", 0.8333, 0.5, 0.2548], ["H", 0.0, 0.8333, 0.2548], ["H", 0.0, 0.3333, 0.2548], ["O", 0.1161, 0.9495, 0.9127], ["O", 0.8654, 0.0878, 0.6872], ["O", 0.4247, 0.7759, 0.7416], ["Y", 0.3638, 0.8327, 0.7824], ["B", 0.1116, 0.8749, 0.8882], ["Y", 0.878, 0.8409, 0.9374], ["O", 0.0417, 0.9706, 0.6868], ["O", 0.3972, 0.4213, 0.9098], ["Y", 0.6036, 0.1549, 0.8738], ["O", 0.9789, 0.4894, 0.6286], ["N", 0.8419, 0.24, 0.7894], ["O", 0.9975, 0.9349, 0.7499], ["B", 0.8992, 0.368, 0.7758], ["B", 0.833, 0.0787, 0.8869], ["N", 0.8697, 0.5144, 0.6732], ["O", 0.3217, 0.6804, 0.9671], ["O", 0.5734, 0.3109, 0.7216], ["Y", 0.957, 0.1024, 0.7685], ["Y", 0.9281, 0.5986, 0.8626], ["N", 0.369, 0.1774, 0.9597], ["O", 0.4419, 0.7174, 0.8164], ["O", 0.507, 0.1587, 0.9191], ["O", 0.1535, 0.5208, 0.9235], ["N", 0.6645, 0.8175, 0.9592], ["Y", 0.1467, 0.5807, 0.6667], ["O", 0.4233, 0.3463, 0.6882], ["O", 0.0316, 0.4947, 0.9663], ["B", 0.4502, 0.1116, 0.9477], ["B", 0.0847, 0.6162, 0.7737], ["B", 0.9271, 0.2276, 0.704], ["O", 0.5024, 0.5336, 0.6295], ["O", 0.5456, 0.9416, 0.6832], ["O", 0.3928, 0.0161, 0.7542], ["Y", 0.2586, 0.7978, 0.9343], ["N", 0.1775, 0.3648, 0.9607], ["O", 0.8247, 0.1718, 0.9629], ["Y", 0.9702, 0.7652, 0.6619], ["Y", 0.6257, 0.4891, 0.6586], ["B", 0.339, 0.2256, 0.8661], ["N", 0.7078, 0.3472, 0.6334], ["O", 0.6968, 0.3446, 0.9639], ["O", 0.0178, 0.0241, 0.9636], ["Y", 0.8698, 0.3617, 0.9311], ["Y", 0.3304, 0.7116, 0.8656], ["B", 0.8499, 0.4511, 0.6449], ["N", 0.4545, 0.2339, 0.8547], ["O", 0.7472, 0.9709, 0.7442], ["O", 0.523, 0.024, 0.6282], ["O", 0.8254, 0.6551, 0.9637], ["O", 0.053, 0.3373, 0.6838], ["N", 0.2261, 0.2369, 0.8774], ["O", 0.1676, 0.7869, 0.6904], ["Y", 0.5863, 0.4022, 0.9324], ["Y", 0.6638, 0.9073, 0.8269], ["O", 0.6189, 0.2521, 0.7906], ["O", 0.5176, 0.9384, 0.8561], ["Y", 0.1933, 0.182, 0.9329], ["O", 0.8774, 0.9268, 0.8059], ["O", 0.3398, 0.6045, 0.7012], ["O", 0.6031, 0.0212, 0.7945], ["O", 0.028, 0.8609, 0.8642], ["Y", 0.9598, 0.3185, 0.8387], ["Y", 0.2368, 0.3565, 0.7141], ["O", 0.8182, 0.6155, 0.8228], ["Y", 0.3324, 0.9594, 0.6556], ["Y", 0.6553, 0.9907, 0.9342], ["Y", 0.187, 0.9573, 0.7239], ["B", 0.4578, 0.2522, 0.701], ["O", 0.1082, 0.2597, 0.8112], ["O", 0.1847, 0.5943, 0.7871], ["O", 0.3429, 0.5058, 0.8654], ["O", 0.7979, 0.6518, 0.7394], ["Y", 0.587, 0.0187, 0.7267], ["Y", 0.8109, 0.4696, 0.7201], ["Y", 0.8958, 0.7459, 0.7799], ["O", 0.7891, 0.4875, 0.9044], ["O", 0.6805, 0.8592, 0.6282], ["N", 0.3245, 0.6817, 0.6344], ["Y", 0.5237, 0.7394, 0.6605], ["N", 0.4745, 0.0027, 0.9608], ["N", 0.1376, 0.8209, 0.6304], ["O", 0.8113, 0.655, 0.6272], ["O", 0.7975, 0.2463, 0.7084], ["O", 0.7718, 0.346, 0.8472], ["O", 0.1401, 0.8249, 0.9665], ["O", 0.2523, 0.1918, 0.7396], ["O", 0.116, 0.7585, 0.7709], ["Y", 0.4427, 0.2448, 0.7624], ["O", 0.8655, 0.163, 0.6275], ["O", 0.0058, 0.2382, 0.7306], ["N", 0.8571, 0.0807, 0.8555], ["O", 0.5122, 0.4998, 0.965], ["O", 0.17, 0.3362, 0.6291], ["B", 0.682, 0.1683, 0.792], ["O", 0.7032, 0.7014, 0.6808], ["Y", 0.7102, 0.1377, 0.6593], ["Y", 0.0352, 0.0529, 0.8411], ["B", 0.3235, 0.3987, 0.8834], ["Y", 0.828, 0.8703, 0.7139], ["O", 0.8306, 0.9701, 0.9047], ["B", 0.1351, 0.466, 0.9511], ["Y", 0.3124, 0.4834, 0.7999], ["O", 0.4413, 0.787, 0.9102], ["O", 0.3379, 0.5223, 0.7491], ["O", 0.3955, 0.1075, 0.6955], ["O", 0.1754, 0.7876, 0.8881], ["O", 0.4619, 0.4051, 0.7947], ["O", 0.0912, 0.5456, 0.8512], ["B", 0.37, 0.6383, 0.7307], ["Y", 0.4314, 0.6141, 0.9379], ["N", 0.9462, 0.4958, 0.7636], ["Y", 0.6229, 0.4043, 0.8238], ["Y", 0.0397, 0.1445, 0.6536], ["N", 0.7965, 0.1797, 0.9001], ["O", 0.3194, 0.1451, 0.6317]]}, "structure_after_r2scan": {"lattice_angstrom": [[9.228, 5.328, 0.0], [-9.228, 5.328, 0.0], [0.0, 0.0, 46.196]], "sites_fractional": [["Si", 0.9967, 0.5004, 0.5924], ["Si", 0.1593, 0.8318, 0.5944], ["Si", 0.9999, 0.9973, 0.5846], ["Si", 0.1684, 0.3379, 0.5947], ["Si", 0.3283, 0.6702, 0.5975], ["Si", 0.3344, 0.1628, 0.5969], ["Si", 0.4966, 0.5061, 0.5943], ["Si", 0.6665, 0.8353, 0.5936], ["Si", 0.5031, 0.0016, 0.593], ["Si", 0.6723, 0.3329, 0.5953], ["Si", 0.8243, 0.6621, 0.5926], ["Si", 0.8402, 0.1679, 0.5926], ["C", 0.1637, 0.6669, 0.5805], ["C", 0.3328, 0.999, 0.5805], ["C", 0.1687, 0.1675, 0.581], ["C", 0.3309, 0.5031, 0.5807], ["C", 0.4983, 0.8329, 0.5805], ["C", 0.5009, 0.3346, 0.5829], ["C", 0.6633, 0.6681, 0.5792], ["C", 0.8337, 0.0, 0.5786], ["C", 0.671, 0.1675, 0.58], ["C", 0.8315, 0.4994, 0.5792], ["C", 0.9939, 0.8283, 0.5785], ["C", 0.002, 0.3358, 0.5797], ["Si", 0.167, 0.6669, 0.5395], ["Si", 0.3336, 0.9996, 0.5395], ["Si", 0.1679, 0.1674, 0.5385], ["Si", 0.3327, 0.5015, 0.5397], ["Si", 0.4985, 0.8319, 0.5395], ["Si", 0.5006, 0.3332, 0.5403], ["Si", 0.6652, 0.6664, 0.5388], ["Si", 0.8323, 0.9994, 0.5375], ["Si", 0.6676, 0.1674, 0.5391], ["Si", 0.8323, 0.4994, 0.5387], ["Si", 0.9986, 0.8314, 0.5376], ["Si", 0.0007, 0.3345, 0.5389], ["C", 0.1667, 0.5, 0.5252], ["C", 0.3333, 0.8333, 0.5252], ["C", 0.1667, 1.0, 0.5252], ["C", 0.3333, 0.3333, 0.5252], ["C", 0.5, 0.6667, 0.5252], ["C", 0.5, 0.1667, 0.5252], ["C", 0.6667, 0.5, 0.5252], ["C", 0.8333, 0.8333, 0.5252], ["C", 0.6667, 1.0, 0.5252], ["C", 0.8333, 0.3333, 0.5252], ["C", 0.0, 0.6667, 0.5252], ["C", 0.0, 0.1667, 0.5252], ["Si", 0.1667, 0.5, 0.4842], ["Si", 0.3333, 0.8333, 0.4842], ["Si", 0.1667, 1.0, 0.4842], ["Si", 0.3333, 0.3333, 0.4842], ["Si", 0.5, 0.6667, 0.4842], ["Si", 0.5, 0.1667, 0.4842], ["Si", 0.6667, 0.5, 0.4842], ["Si", 0.8333, 0.8333, 0.4842], ["Si", 0.6667, 1.0, 0.4842], ["Si", 0.8333, 0.3333, 0.4842], ["Si", 0.0, 0.6667, 0.4842], ["Si", 0.0, 0.1667, 0.4842], ["C", 0.1667, 0.6667, 0.4706], ["C", 0.3333, 0.0, 0.4706], ["C", 0.1667, 0.1667, 0.4706], ["C", 0.3333, 0.5, 0.4706], ["C", 0.5, 0.8333, 0.4706], ["C", 0.5, 0.3333, 0.4706], ["C", 0.6667, 0.6667, 0.4706], ["C", 0.8333, 0.0, 0.4706], ["C", 0.6667, 0.1667, 0.4706], ["C", 0.8333, 0.5, 0.4706], ["C", 0.0, 0.8333, 0.4706], ["C", 0.0, 0.3333, 0.4706], ["Si", 0.1667, 0.6667, 0.4297], ["Si", 0.3333, 0.0, 0.4297], ["Si", 0.1667, 0.1667, 0.4297], ["Si", 0.3333, 0.5, 0.4297], ["Si", 0.5, 0.8333, 0.4297], ["Si", 0.5, 0.3333, 0.4297], ["Si", 0.6667, 0.6667, 0.4297], ["Si", 0.8333, 0.0, 0.4297], ["Si", 0.6667, 0.1667, 0.4297], ["Si", 0.8333, 0.5, 0.4297], ["Si", 0.0, 0.8333, 0.4297], ["Si", 0.0, 0.3333, 0.4297], ["C", 1.0, 0.5, 0.4162], ["C", 0.1667, 0.8333, 0.4162], ["C", 0.0, 0.0, 0.4162], ["C", 0.1667, 0.3333, 0.4162], ["C", 0.3333, 0.6667, 0.4162], ["C", 0.3333, 0.1667, 0.4162], ["C", 0.5, 0.5, 0.4162], ["C", 0.6667, 0.8333, 0.4162], ["C", 0.5, 1.0, 0.4162], ["C", 0.6667, 0.3333, 0.4162], ["C", 0.8333, 0.6667, 0.4162], ["C", 0.8333, 0.1667, 0.4162], ["Si", 1.0, 0.5, 0.3752], ["Si", 0.1667, 0.8333, 0.3752], ["Si", 0.0, 0.0, 0.3752], ["Si", 0.1667, 0.3333, 0.3752], ["Si", 0.3333, 0.6667, 0.3752], ["Si", 0.3333, 0.1667, 0.3752], ["Si", 0.5, 0.5, 0.3752], ["Si", 0.6667, 0.8333, 0.3752], ["Si", 0.5, 1.0, 0.3752], ["Si", 0.6667, 0.3333, 0.3752], ["Si", 0.8333, 0.6667, 0.3752], ["Si", 0.8333, 0.1667, 0.3752], ["C", 0.1667, 0.6667, 0.3615], ["C", 0.3333, 0.0, 0.3615], ["C", 0.1667, 0.1667, 0.3615], ["C", 0.3333, 0.5, 0.3615], ["C", 0.5, 0.8333, 0.3615], ["C", 0.5, 0.3333, 0.3615], ["C", 0.6667, 0.6667, 0.3615], ["C", 0.8333, 0.0, 0.3615], ["C", 0.6667, 0.1667, 0.3615], ["C", 0.8333, 0.5, 0.3615], ["C", 0.0, 0.8333, 0.3615], ["C", 0.0, 0.3333, 0.3615], ["H", 0.1667, 0.6667, 0.3384], ["H", 0.3333, 0.0, 0.3384], ["H", 0.1667, 0.1667, 0.3384], ["H", 0.3333, 0.5, 0.3384], ["H", 0.5, 0.8333, 0.3384], ["H", 0.5, 0.3333, 0.3384], ["H", 0.6667, 0.6667, 0.3384], ["H", 0.8333, 0.0, 0.3384], ["H", 0.6667, 0.1667, 0.3384], ["H", 0.8333, 0.5, 0.3384], ["H", 0.0, 0.8333, 0.3384], ["H", 0.0, 0.3333, 0.3384], ["Si", 0.0053, 0.4978, 0.002], ["Si", 0.1599, 0.8317, 0.0012], ["Si", 0.0029, 0.0038, 0.9996], ["Si", 0.1691, 0.337, 0.9986], ["Si", 0.3329, 0.6704, 0.0023], ["Si", 0.3408, 0.1667, 0.9983], ["Si", 0.5041, 0.4988, 0.0007], ["Si", 0.6662, 0.8268, 0.9969], ["Si", 0.4925, 0.9967, 0.9988], ["Si", 0.6736, 0.3332, 0.9998], ["Si", 0.8321, 0.6628, 0.9993], ["Si", 0.8303, 0.1638, 0.9987], ["C", 0.1657, 0.6671, 0.015], ["C", 0.3301, 0.9983, 0.0137], ["C", 0.1729, 0.1705, 0.0116], ["C", 0.3358, 0.5016, 0.0133], ["C", 0.5028, 0.8352, 0.0128], ["C", 0.5047, 0.3324, 0.0131], ["C", 0.6676, 0.6647, 0.0136], ["C", 0.8328, 0.9984, 0.012], ["C", 0.6641, 0.1632, 0.0129], ["C", 0.8381, 0.4996, 0.0133], ["C", 0.9955, 0.8337, 0.0137], ["C", 0.9995, 0.3287, 0.0136], ["Si", 0.1663, 0.6668, 0.0552], ["Si", 0.3329, 0.0001, 0.0544], ["Si", 0.1681, 0.1675, 0.0537], ["Si", 0.3338, 0.5001, 0.0544], ["Si", 0.5014, 0.8344, 0.054], ["Si", 0.5009, 0.3328, 0.0542], ["Si", 0.667, 0.6669, 0.0542], ["Si", 0.8326, 0.9992, 0.0536], ["Si", 0.6659, 0.1656, 0.054], ["Si", 0.8341, 0.5, 0.0544], ["Si", 0.9985, 0.8334, 0.0544], ["Si", 0.9996, 0.3317, 0.0544], ["C", 0.1667, 0.5, 0.068], ["C", 0.3333, 0.8333, 0.068], ["C", 0.1667, 1.0, 0.068], ["C", 0.3333, 0.3333, 0.068], ["C", 0.5, 0.6667, 0.068], ["C", 0.5, 0.1667, 0.068], ["C", 0.6667, 0.5, 0.068], ["C", 0.8333, 0.8333, 0.068], ["C", 0.6667, 1.0, 0.068], ["C", 0.8333, 0.3333, 0.068], ["C", 0.0, 0.6667, 0.068], ["C", 0.0, 0.1667, 0.068], ["Si", 0.1667, 0.5, 0.109], ["Si", 0.3333, 0.8333, 0.109], ["Si", 0.1667, 1.0, 0.109], ["Si", 0.3333, 0.3333, 0.109], ["Si", 0.5, 0.6667, 0.109], ["Si", 0.5, 0.1667, 0.109], ["Si", 0.6667, 0.5, 0.109], ["Si", 0.8333, 0.8333, 0.109], ["Si", 0.6667, 1.0, 0.109], ["Si", 0.8333, 0.3333, 0.109], ["Si", 0.0, 0.6667, 0.109], ["Si", 0.0, 0.1667, 0.109], ["C", 0.1667, 0.6667, 0.1227], ["C", 0.3333, 0.0, 0.1227], ["C", 0.1667, 0.1667, 0.1227], ["C", 0.3333, 0.5, 0.1227], ["C", 0.5, 0.8333, 0.1227], ["C", 0.5, 0.3333, 0.1227], ["C", 0.6667, 0.6667, 0.1227], ["C", 0.8333, 0.0, 0.1227], ["C", 0.6667, 0.1667, 0.1227], ["C", 0.8333, 0.5, 0.1227], ["C", 0.0, 0.8333, 0.1227], ["C", 0.0, 0.3333, 0.1227], ["Si", 0.1667, 0.6667, 0.1635], ["Si", 0.3333, 0.0, 0.1635], ["Si", 0.1667, 0.1667, 0.1635], ["Si", 0.3333, 0.5, 0.1635], ["Si", 0.5, 0.8333, 0.1635], ["Si", 0.5, 0.3333, 0.1635], ["Si", 0.6667, 0.6667, 0.1635], ["Si", 0.8333, 0.0, 0.1635], ["Si", 0.6667, 0.1667, 0.1635], ["Si", 0.8333, 0.5, 0.1635], ["Si", 0.0, 0.8333, 0.1635], ["Si", 0.0, 0.3333, 0.1635], ["C", 1.0, 0.5, 0.177], ["C", 0.1667, 0.8333, 0.177], ["C", 0.0, 0.0, 0.177], ["C", 0.1667, 0.3333, 0.177], ["C", 0.3333, 0.6667, 0.177], ["C", 0.3333, 0.1667, 0.177], ["C", 0.5, 0.5, 0.177], ["C", 0.6667, 0.8333, 0.177], ["C", 0.5, 1.0, 0.177], ["C", 0.6667, 0.3333, 0.177], ["C", 0.8333, 0.6667, 0.177], ["C", 0.8333, 0.1667, 0.177], ["Si", 1.0, 0.5, 0.218], ["Si", 0.1667, 0.8333, 0.218], ["Si", 0.0, 0.0, 0.218], ["Si", 0.1667, 0.3333, 0.218], ["Si", 0.3333, 0.6667, 0.218], ["Si", 0.3333, 0.1667, 0.218], ["Si", 0.5, 0.5, 0.218], ["Si", 0.6667, 0.8333, 0.218], ["Si", 0.5, 1.0, 0.218], ["Si", 0.6667, 0.3333, 0.218], ["Si", 0.8333, 0.6667, 0.218], ["Si", 0.8333, 0.1667, 0.218], ["C", 0.1667, 0.6667, 0.2317], ["C", 0.3333, 0.0, 0.2317], ["C", 0.1667, 0.1667, 0.2317], ["C", 0.3333, 0.5, 0.2317], ["C", 0.5, 0.8333, 0.2317], ["C", 0.5, 0.3333, 0.2317], ["C", 0.6667, 0.6667, 0.2317], ["C", 0.8333, 0.0, 0.2317], ["C", 0.6667, 0.1667, 0.2317], ["C", 0.8333, 0.5, 0.2317], ["C", 0.0, 0.8333, 0.2317], ["C", 0.0, 0.3333, 0.2317], ["H", 0.1667, 0.6667, 0.2548], ["H", 0.3333, 0.0, 0.2548], ["H", 0.1667, 0.1667, 0.2548], ["H", 0.3333, 0.5, 0.2548], ["H", 0.5, 0.8333, 0.2548], ["H", 0.5, 0.3333, 0.2548], ["H", 0.6667, 0.6667, 0.2548], ["H", 0.8333, 0.0, 0.2548], ["H", 0.6667, 0.1667, 0.2548], ["H", 0.8333, 0.5, 0.2548], ["H", 0.0, 0.8333, 0.2548], ["H", 0.0, 0.3333, 0.2548], ["O", 0.1099, 0.9408, 0.9119], ["O", 0.854, 0.0755, 0.6872], ["O", 0.4146, 0.763, 0.7419], ["Y", 0.3516, 0.815, 0.7832], ["B", 0.1055, 0.8627, 0.8881], ["Y", 0.8728, 0.8332, 0.9375], ["O", 0.028, 0.9557, 0.6871], ["O", 0.3949, 0.4154, 0.9086], ["Y", 0.5932, 0.1379, 0.8739], ["O", 0.9764, 0.491, 0.629], ["N", 0.8295, 0.2212, 0.7893], ["O", 0.9873, 0.9184, 0.7503], ["B", 0.8867, 0.3493, 0.7758], ["B", 0.8226, 0.0654, 0.8867], ["N", 0.8603, 0.5011, 0.6738], ["O", 0.3196, 0.6756, 0.9669], ["O", 0.5606, 0.2948, 0.722], ["Y", 0.9484, 0.0867, 0.7691], ["Y", 0.9171, 0.5849, 0.8632], ["N", 0.3678, 0.1728, 0.9598], ["O", 0.4328, 0.7023, 0.8163], ["O", 0.5016, 0.1507, 0.9191], ["O", 0.1474, 0.5102, 0.9228], ["N", 0.6631, 0.8127, 0.9595], ["Y", 0.1433, 0.5675, 0.667], ["O", 0.4128, 0.3365, 0.6891], ["O", 0.0279, 0.4883, 0.9658], ["B", 0.4461, 0.1044, 0.9478], ["B", 0.0715, 0.5973, 0.7756], ["B", 0.914, 0.2106, 0.7048], ["O", 0.4975, 0.5304, 0.6295], ["O", 0.5386, 0.9337, 0.6834], ["O", 0.3775, 0.9985, 0.755], ["Y", 0.2565, 0.7914, 0.935], ["N", 0.1763, 0.3601, 0.9606], ["O", 0.8196, 0.1653, 0.963], ["Y", 0.9635, 0.7525, 0.6623], ["Y", 0.6143, 0.4766, 0.6582], ["B", 0.3294, 0.2088, 0.865], ["N", 0.7034, 0.3406, 0.6331], ["O", 0.6934, 0.34, 0.964], ["O", 0.0142, 0.0169, 0.9634], ["Y", 0.8625, 0.3523, 0.9315], ["Y", 0.3205, 0.6959, 0.8666], ["B", 0.8439, 0.4442, 0.645], ["N", 0.4401, 0.2086, 0.853], ["O", 0.7368, 0.9555, 0.7445], ["O", 0.5184, 0.0175, 0.6284], ["O", 0.8255, 0.6529, 0.964], ["O", 0.0443, 0.3239, 0.6843], ["N", 0.2215, 0.2258, 0.8771], ["O", 0.1591, 0.7742, 0.6899], ["Y", 0.5794, 0.3929, 0.9327], ["Y", 0.6528, 0.8909, 0.827], ["O", 0.6091, 0.2366, 0.79], ["O", 0.5067, 0.9212, 0.8561], ["Y", 0.1898, 0.1727, 0.9333], ["O", 0.8685, 0.9123, 0.8061], ["O", 0.3296, 0.5912, 0.7018], ["O", 0.5898, 0.0044, 0.795], ["O", 0.0217, 0.8462, 0.8639], ["Y", 0.9495, 0.3053, 0.8386], ["Y", 0.2277, 0.344, 0.7153], ["O", 0.805, 0.6006, 0.8234], ["Y", 0.3264, 0.9524, 0.6554], ["Y", 0.6507, 0.9823, 0.9348], ["Y", 0.1758, 0.944, 0.7236], ["B", 0.4453, 0.24, 0.7015], ["O", 0.0964, 0.242, 0.8115], ["O", 0.1717, 0.5742, 0.7886], ["O", 0.3374, 0.4912, 0.8633], ["O", 0.7912, 0.6382, 0.7391], ["Y", 0.5761, 0.0036, 0.7273], ["Y", 0.7996, 0.4539, 0.7203], ["Y", 0.8843, 0.7299, 0.7804], ["O", 0.7821, 0.4799, 0.9044], ["O", 0.6812, 0.8565, 0.6284], ["N", 0.3184, 0.6794, 0.6346], ["Y", 0.5201, 0.7345, 0.6598], ["N", 0.4715, 0.9964, 0.961], ["N", 0.1295, 0.8315, 0.63], ["O", 0.806, 0.649, 0.6274], ["O", 0.788, 0.2323, 0.7093], ["O", 0.7613, 0.3314, 0.8472], ["O", 0.141, 0.8231, 0.9666], ["O", 0.2395, 0.1772, 0.7402], ["O", 0.1027, 0.7402, 0.774], ["Y", 0.4299, 0.2276, 0.763], ["O", 0.8614, 0.1573, 0.6278], ["O", 0.9943, 0.22, 0.7307], ["N", 0.846, 0.0677, 0.8554], ["O", 0.5083, 0.4927, 0.965], ["O", 0.1643, 0.3299, 0.6296], ["B", 0.6704, 0.1511, 0.7921], ["O", 0.6893, 0.6868, 0.6813], ["Y", 0.702, 0.1315, 0.6593], ["Y", 0.0237, 0.0381, 0.8417], ["B", 0.3193, 0.3872, 0.8823], ["Y", 0.816, 0.8532, 0.7145], ["O", 0.8198, 0.9551, 0.904], ["B", 0.1295, 0.4565, 0.9506], ["Y", 0.3034, 0.4681, 0.8016], ["O", 0.4365, 0.7751, 0.91], ["O", 0.3291, 0.5102, 0.7498], ["O", 0.3797, 0.0953, 0.6957], ["O", 0.1693, 0.7758, 0.8886], ["O", 0.4521, 0.3896, 0.7949], ["O", 0.0802, 0.5308, 0.8519], ["B", 0.3604, 0.6253, 0.7312], ["Y", 0.4258, 0.6041, 0.9383], ["N", 0.9366, 0.4791, 0.764], ["Y", 0.6126, 0.3874, 0.8237], ["Y", 0.0311, 0.1422, 0.655], ["N", 0.7894, 0.1683, 0.9001], ["O", 0.3271, 0.1476, 0.6318]]}, "definitions": "The barrier for holes is the channel's valence edge less the insulator's, and that for electrons is the insulator's conduction edge less the channel's. By our own rule, the glass's valence edge passes over one filled level for every 20 anions, which in oxides usually puts it 0.2 to 0.7 eV under the highest, and with nitrogen can put it further. Its conduction edge passes over up to as many empty levels that are spread over fewer than ten atoms.", "run_times": ["r²SCAN and HSE06 on the channel's crystal (8 atoms): 8 s on 16 vCPUs (Intel Xeon).", "melt, quench and vibrations of the glass with PET-MAD, 6 runs (111 atoms): 1,964 to 2,758 s each on 4 vCPUs (AMD EPYC).", "r²SCAN relaxation of the glass in the DFT code, 6 runs (111 atoms): 169 to 713 s each on 16 vCPUs (Intel Xeon).", "levels of the glass in the DFT code, once with HSE06 and twice with dielectric-dependent PBE0, 6 runs (111 atoms): 288 to 372 s each on 16 vCPUs (Intel Xeon).", "melt and quench of the insulator on the channel with PET-MAD, 10 runs (283 atoms): 841 to 4,399 s each on 16 vCPUs (AMD EPYC, Intel Xeon).", "r²SCAN relaxation of the stack in the DFT code, 10 runs (379 atoms): 277 to 618 s each on 16 vCPUs (Intel Xeon)."]}